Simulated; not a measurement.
{"material": "amorphous Ge₂₃Sb₂₃Te₅₄", "family": "selector and phase-change alloys", "design": {"base": "Te", "second": "Sb", "second_percent": 23, "third": "Ge", "third_percent": 23, "fourth": null, "fourth_percent": 0}, "nominal_atomic_percent": {"Ge": 23.0, "Sb": 23.0, "Te": 54.0}, "method": "One cell of this glass, which learned potentials quenched from the melt and DFT then relaxed. One cell's values scatter about the glass's. The melts were cooled under a load, which was chosen to bring six trial glasses near their measured densities. So fast a quench leaves more disorder than a real glass has, and the composition may really crystallise or unmix. The cells were relaxed in r²SCAN+rVV10 at one k-point, without spin, first by VASP and then more tightly by our DFT code, which moved this cell's atoms by up to 0.93 Å. The density, the neighbours, the spectrum and HSE06's levels are our DFT code's, of the cells as it left them. The moduli, the formation energy and any dielectric constant are VASP's, of the cells as VASP had left them. A cell counts as relaxed if no force is over 0.15 eV/Å. A learned potential proposes how the ions follow a strain or a field, and directions in which it slides are pinned. That can leave one cell's modulus a fifth too high. The moduli are Voigt's averages, an upper bound. Neighbours are counted within 0.4 Å of the sum of their covalent radii but not across four-membered rings, and their means are over the atoms. The mean bond length averages each kind of bond's median. The formation energy is from the elements' crystals and molecules, whose runs had their own cutoff and k-meshes, with no correction. The electrons' responses are plain r²SCAN's. The spectrum is our DFT code's, of independent electrons on a 2×2×2 mesh, with the empty bands raised by HSE06's shift. Tauc's line is fitted where α is 100,000 to 400,000 per cm. The index is at 1550 nm, from that spectrum alone. The index leaves out the defects' absorption, below the Tauc gap or under 0.25 eV in r²SCAN. A nearly gapless cell's index can be a fifth from the others'. In plain r²SCAN this cell's gap is 0.65 eV at Γ, but 0.45 eV on the spectrum's mesh, so a gap at Γ overstates its band gap.", "check_against_measurements": {"summary": "Against measurements on chalcogenide films and glasses, this method's mean error, and its root-mean-square error in a change, were: density 3% low and 4% (32 cases, and 1 with no value); Young's modulus 14% low and 20% (32 cases); index 7% high and 11% (18 cases); dielectric constant κ 4% high and 24% (8 cases, and 2 with no value); Tauc gap 22% low and 29% (27 cases). Over amorphous materials of all sorts, they were 1% high and 2% for 50 bond lengths, and 1% high and 13% for 53 coordination numbers. Between like materials the Tauc gap did no better than predicting no change. There were too few cases to judge dielectric constant κ. No formation energy or thermal conductivity was compared. The check didn't have our DFT code's relaxation, spectra and levels, so the errors with those are untested.", "properties": {"density": {"bar": "met", "least_change_taken_as_resolved": "10%"}, "Young's modulus": {"bar": "missed, with an error in a change of 20%, against a bar of 13% and 44% for predicting no change", "least_change_taken_as_resolved": "22%"}, "refractive index": {"bar": "missed, with an error in a change of 11%, against a bar of 3.5% and 22% for predicting no change", "least_change_taken_as_resolved": "13%"}, "mean bond length": {"bar": "missed, with an error in a change of 2.7% among films, against a bar of 2% and 22% for predicting no change", "least_change_taken_as_resolved": "4%"}, "mean coordination number": {"bar": "missed, with an error in a change of 13% (15% among films), against a bar of 10% and 69% for predicting no change", "least_change_taken_as_resolved": "17%"}}, "failed": {"Tauc gap, between like materials": "an error in a change of 29%, against a bar of 9% and 24% for predicting no change"}}, "atoms_in_the_cell": {"Ge": 22, "Sb": 22, "Te": 52}, "density_g_per_cm3": 5.809, "youngs_modulus_gpa": null, "mean_coordination": 2.833, "mean_bond_length_angstrom": 2.82, "formation_energy_ev_per_atom": 0.025, "refractive_index": 4.852, "tauc_gap_ev": 0.715, "bulk_modulus_gpa": null, "shear_modulus_gpa": null, "hse06_gap_between_levels_at_gamma_ev": 0.908, "failures": ["It gave no response to a field. As VASP had left it, its electrons didn't converge along every axis, and its response is left out."], "structure_from_the_learned_potential": {"cubic_cell_side_angstrom": 14.534, "positions_angstrom": {"Ge": [[3.498, 8.266, 4.902], [13.38, 4.493, 7.469], [12.771, 6.222, 13.324], [9.66, 11.794, 6.203], [11.227, 14.455, 14.148], [4.027, 7.487, 12.382], [9.214, 3.268, 2.78], [0.945, 14.37, 2.005], [12.341, 1.39, 4.937], [13.214, 13.061, 13.411], [1.331, 1.124, 14.29], [8.793, 5.867, 13.017], [11.379, 0.751, 7.238], [4.485, 2.887, 1.537], [6.434, 2.862, 12.142], [11.04, 12.62, 9.914], [13.171, 7.783, 6.889], [4.175, 2.325, 8.999], [13.384, 3.489, 1.239], [5.909, 11.089, 12.385], [2.456, 1.092, 5.636], [13.227, 1.245, 10.593]], "Sb": [[9.328, 3.88, 6.7], [1.159, 6.273, 0.962], [0.316, 4.611, 3.227], [2.218, 10.925, 11.685], [5.811, 6.714, 1.793], [7.033, 5.399, 9.356], [1.908, 6.538, 8.912], [6.026, 0.128, 2.634], [4.584, 13.102, 8.459], [7.555, 12.254, 3.333], [9.77, 14.033, 2.925], [0.64, 11.003, 9.233], [12.746, 9.831, 3.598], [3.226, 11.952, 4.31], [7.747, 11.853, 0.458], [8.558, 9.473, 9.217], [10.325, 7.193, 2.113], [10.56, 9.515, 13.079], [2.296, 10.268, 0.444], [7.054, 0.359, 11.329], [7.588, 8.297, 5.638], [5.629, 4.861, 5.982]], "Te": [[2.925, 10.838, 7.543], [12.775, 11.105, 11.699], [1.597, 8.616, 2.691], [12.905, 1.041, 2.045], [8.401, 11.471, 11.211], [8.156, 1.424, 4.491], [14.254, 11.945, 0.998], [4.46, 9.582, 10.571], [6.983, 10.706, 7.163], [0.89, 13.439, 4.868], [10.777, 0.443, 11.521], [14.286, 8.326, 9.58], [13.966, 10.254, 6.07], [4.949, 13.861, 5.501], [10.909, 7.06, 11.469], [5.846, 9.19, 3.494], [8.664, 3.695, 10.952], [7.585, 0.133, 0.088], [0.6, 14.262, 12.046], [11.044, 10.258, 8.041], [4.275, 3.942, 11.043], [3.714, 12.976, 1.661], [14.459, 2.273, 6.322], [12.766, 6.995, 4.002], [3.91, 5.721, 3.881], [0.278, 3.456, 13.585], [12.466, 8.43, 0.425], [6.489, 1.29, 8.514], [11.265, 3.049, 8.664], [8.326, 8.196, 0.222], [3.218, 3.879, 7.154], [0.237, 4.448, 9.786], [9.844, 9.624, 3.75], [5.306, 7.362, 7.259], [1.178, 8.536, 12.883], [3.652, 5.181, 0.189], [2.114, 2.344, 2.96], [4.891, 8.948, 14.5], [11.245, 3.912, 4.586], [4.638, 13.426, 11.524], [1.062, 6.611, 6.232], [11.738, 12.953, 4.655], [8.034, 5.571, 3.735], [2.405, 0.37, 8.684], [13.183, 13.877, 8.577], [11.148, 4.538, 0.274], [9.373, 6.453, 7.934], [6.962, 3.8, 14.499], [6.938, 7.23, 11.522], [9.218, 13.929, 7.89], [3.909, 1.288, 13.987], [10.571, 11.919, 0.61]]}}, "structure_relaxed_by_dft": {"cubic_cell_side_angstrom": 14.611, "positions_angstrom": {"Ge": [[3.495, 8.24, 5.556], [13.392, 4.578, 7.173], [12.822, 6.249, 13.332], [9.713, 12.03, 6.246], [11.321, 0.025, 14.273], [4.133, 7.119, 12.595], [9.01, 3.143, 2.506], [1.034, 0.019, 2.011], [12.335, 1.147, 5.392], [13.325, 13.185, 13.611], [1.275, 1.36, 14.289], [8.82, 5.869, 13.07], [11.434, 0.747, 7.616], [4.488, 2.885, 1.773], [5.535, 2.742, 12.662], [11.236, 12.716, 10.102], [13.37, 8.135, 6.838], [4.017, 2.385, 9.105], [13.468, 3.651, 1.133], [6.139, 10.716, 12.41], [2.653, 1.045, 5.624], [13.675, 1.209, 10.633]], "Sb": [[9.233, 3.999, 6.341], [0.991, 6.428, 1.122], [0.065, 4.776, 3.319], [2.373, 10.348, 11.941], [5.617, 6.953, 1.911], [7.441, 5.171, 9.345], [1.668, 6.846, 9.21], [6.017, 0.178, 2.721], [4.73, 13.059, 8.767], [7.602, 12.384, 3.168], [9.769, 14.228, 2.658], [0.893, 11.302, 9.612], [13.245, 9.508, 3.422], [3.067, 11.862, 4.456], [7.709, 12.181, 0.259], [8.931, 9.428, 9.196], [10.329, 7.312, 1.982], [10.533, 9.542, 13.049], [1.895, 10.464, 0.592], [7.303, 1.2, 11.277], [7.788, 8.452, 5.375], [5.475, 4.845, 6.164]], "Te": [[3.006, 10.936, 7.717], [12.956, 11.237, 11.865], [1.54, 8.658, 2.895], [13.149, 1.188, 1.933], [8.546, 11.406, 11.146], [7.947, 1.363, 4.424], [14.142, 12.083, 1.284], [4.589, 9.132, 10.667], [7.243, 10.66, 7.181], [0.945, 13.675, 4.855], [11.212, 0.642, 11.619], [14.179, 8.791, 9.404], [14.221, 10.47, 5.875], [4.914, 13.758, 5.433], [11.105, 7.173, 11.43], [5.872, 9.425, 3.521], [8.978, 3.487, 11.074], [7.679, 0.415, 0.154], [0.747, 14.251, 12.245], [11.274, 10.545, 8.004], [3.975, 4.102, 11.083], [3.688, 12.39, 1.624], [14.591, 2.234, 6.317], [12.614, 6.779, 4.046], [3.855, 5.903, 4.086], [0.276, 3.693, 13.492], [12.534, 8.478, 0.334], [6.404, 1.517, 8.569], [11.341, 3.197, 8.488], [8.315, 8.28, 14.599], [3.02, 4.008, 7.326], [14.449, 4.766, 9.663], [9.997, 9.692, 3.707], [5.424, 7.351, 7.419], [1.39, 7.679, 12.353], [3.536, 5.217, 0.499], [2.181, 2.418, 3.063], [4.585, 8.906, 0.031], [11.195, 3.336, 4.323], [4.687, 12.941, 11.664], [1.134, 6.784, 6.314], [11.764, 13.303, 4.536], [8.215, 5.439, 3.801], [2.521, 0.228, 8.79], [13.347, 13.856, 8.661], [11.131, 4.559, 0.252], [9.654, 6.387, 7.82], [6.859, 4.19, 14.382], [7.193, 7.115, 11.322], [9.205, 14.087, 7.984], [3.981, 1.236, 14.244], [10.528, 11.985, 0.555]]}}, "structure_as_vasp_had_left_it": {"cubic_cell_side_angstrom": 14.621, "positions_angstrom": {"Ge": [[3.643, 8.351, 5.314], [13.361, 4.605, 7.267], [12.792, 6.242, 13.249], [9.812, 11.908, 6.321], [11.321, 14.581, 14.326], [3.887, 7.421, 12.617], [9.022, 3.148, 2.493], [0.976, 14.617, 1.999], [12.245, 1.196, 5.472], [13.333, 13.169, 13.626], [1.391, 1.308, 14.351], [8.832, 5.858, 12.999], [11.346, 0.788, 7.7], [4.548, 2.812, 1.665], [6.352, 2.91, 12.243], [11.197, 12.789, 10.184], [13.276, 8.037, 6.924], [4.104, 2.356, 9.094], [13.443, 3.624, 1.076], [6.078, 10.966, 12.537], [2.56, 1.038, 5.638], [13.678, 1.268, 10.686]], "Sb": [[9.222, 4.008, 6.356], [1.086, 6.343, 0.981], [0.166, 4.691, 3.219], [2.242, 10.778, 11.858], [5.664, 6.912, 1.871], [7.255, 5.365, 9.285], [1.84, 6.645, 8.953], [6.028, 0.13, 2.564], [4.642, 13.137, 8.448], [7.622, 12.399, 3.348], [9.779, 14.219, 2.751], [0.75, 11.211, 9.386], [13.316, 9.467, 3.433], [3.077, 11.894, 4.415], [7.81, 11.916, 0.475], [8.945, 9.37, 9.343], [10.349, 7.219, 2.033], [10.566, 9.581, 13.179], [2.047, 10.486, 0.473], [7.041, 0.438, 11.344], [7.873, 8.392, 5.435], [5.524, 4.982, 6.185]], "Te": [[2.935, 10.884, 7.598], [12.901, 11.231, 11.871], [1.6, 8.639, 2.734], [13.073, 1.174, 1.895], [8.555, 11.368, 11.289], [7.906, 1.405, 4.383], [14.206, 12.013, 1.223], [4.501, 9.464, 10.749], [7.34, 10.644, 7.237], [0.903, 13.63, 4.917], [11.22, 0.778, 11.715], [14.317, 8.567, 9.478], [14.143, 10.384, 5.935], [4.884, 13.824, 5.478], [10.994, 7.253, 11.423], [5.833, 9.384, 3.635], [8.686, 3.596, 10.987], [7.677, 0.14, 0.115], [0.722, 14.274, 12.252], [11.318, 10.517, 8.224], [4.325, 4.092, 11.029], [3.688, 12.609, 1.692], [14.513, 2.266, 6.282], [12.732, 6.739, 4.058], [3.872, 5.884, 4.041], [0.314, 3.629, 13.514], [12.544, 8.386, 0.37], [6.443, 1.32, 8.594], [11.212, 3.242, 8.571], [8.323, 8.195, 0.095], [3.095, 3.96, 7.287], [14.593, 4.646, 9.683], [9.962, 9.635, 3.752], [5.304, 7.48, 7.439], [1.173, 8.324, 12.795], [3.658, 5.216, 0.377], [2.19, 2.385, 3.008], [4.749, 9.028, 0.051], [11.201, 3.374, 4.318], [4.793, 13.316, 11.65], [1.025, 6.706, 6.256], [11.821, 13.365, 4.581], [8.171, 5.442, 3.779], [2.449, 0.289, 8.795], [13.292, 13.921, 8.712], [11.114, 4.576, 0.161], [9.592, 6.455, 7.802], [6.952, 4.049, 14.508], [6.996, 7.167, 11.441], [9.174, 14.0, 7.975], [4.012, 1.397, 14.088], [10.636, 11.867, 0.782]]}}, "notes_on_the_results": {"why_null": "Values of youngs_modulus_gpa, bulk_modulus_gpa and shear_modulus_gpa that aren't known to be sound are left out."}, "run_times": ["melt and quench on a learned NEP in LAMMPS, and an anneal on PET-MAD-S 1.6, 6 runs (96 to 104 atoms): 1,016 to 1,507 s each on 4 vCPUs (AMD EPYC).", "r²SCAN+rVV10 relaxation in our DFT code, 6 runs (96 to 104 atoms): 72 to 306 s each on 8 vCPUs (AMD EPYC, Intel Xeon).", "r²SCAN optical spectrum and HSE06 levels in our DFT code, 6 runs (96 to 104 atoms): 137 to 305 s each on 16 vCPUs (AMD EPYC)."]}